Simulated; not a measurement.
{"formula": "Be2(BO3)(OH)", "space_group": "Pbca", "property": "the electronic and static permittivities, Born charges and optical vibrations at Γ", "method": {"name": "the dielectric response, starting from the crystal as relaxed in HSE06+D3", "program": "our DFT code", "run_in": "HSE06+D3", "as_run": ["Our DFT code calculated the response to a field and the vibrations at Γ by perturbation theory in HSE06+D3, for the relaxed crystal. The force constants come from a coarser k-mesh than usual, and are corrected by the change that r²SCAN shows between the two."], "by_quantity": ["birefringence: HSE06+D3, of the electrons alone, at long wavelengths; in size", "refractive index: HSE06+D3, of the electrons alone, at long wavelengths"], "in_general": "Perturbation theory gives the electronic permittivity and, except in most magnets, the Born charges. Where it can't take the ground state's functional, another stands in. Harmonic vibrations give the ions' part. Against measurements, r²SCAN's electronic permittivity was typically 5% off (HSE06's 2%), at worst 31% high or 66% low, and the top frequency 3%. Across 120 crystals, r²SCAN's static permittivity was typically 4% off below 20, and 21% above. Our DFT code gives the electrons' response and force constants. A repeat uses VASP. Our own scripts take slopes where runs give only forces or Berry phases, impose symmetry and sum rules, find the modes, and apply Gonze and Lee's formulas."}, "notes": ["Our DFT code calculated the response to a field and the vibrations at Γ by perturbation theory in HSE06+D3, for the relaxed crystal. The force constants come from a coarser k-mesh than usual, and are corrected by the change that r²SCAN shows between the two."], "structure": {"cell": {"a": 4.407, "b": 9.691, "c": 12.031}, "sites": [["Be", "8c", 0.2226, 0.2352, 0.0682], ["Be", "8c", 0.2397, -0.0007, 0.189], ["H", "8c", 0.0376, 0.1877, 0.7247], ["B", "8c", 0.2265, 0.104, 0.394], ["O", "8c", 0.0829, 0.5978, 0.1018], ["O", "8c", 0.1176, 0.6864, 0.4662], ["O", "8c", 0.1187, 0.5348, 0.3129], ["O", "8c", 0.2061, 0.1646, 0.6762]], "relaxed_in": "HSE06+D3", "starting_structure": "a calculated one from the Materials Project"}, "values": {"electronic_permittivity": 2.51, "static_permittivity": 4.6, "refractive_index": 1.585, "birefringence": 0.074, "lowest_optical_vibration_at_Γ_in_cm⁻¹": 90, "highest_vibration_at_Γ_without_the_longitudinal_shift_in_cm⁻¹": 3644, "highest_vibration_at_Γ_with_the_longitudinal_shift_in_cm⁻¹": 3645}, "notes_on_the_results": {"notes": ["Electronic permittivity ε∞, with the ions held: 2.64 along a, 2.40 along b and 2.50 along c, with a mean of 2.51. Well below the gap and above the vibrations, the mean gives a refractive index of 1.585, and the birefringence is 0.074.", "Born charges in e, as means over directions, with their range over an element's sites: Be +1.84 to +1.86, H +0.54, B +2.10, O −1.64 to −1.45.", "Static permittivity, with the ions free and the cell held: 4.91 along a, 4.33 along b and 4.62 along c, with a mean of 4.62. Of the 2.11 that the ions add to the mean, 0.44 comes from the vibration at 779 cm⁻¹ (kinetic energy 75% Be and 18% O) and 0.21 from that at 751 cm⁻¹ (65% Be and 33% O). The polar vibrations' mean frequency, weighted by what each adds and taken over inverse squares, is 721 cm⁻¹. That leaves out those under 290 cm⁻¹, which together add only 0.06.", "Optical vibrations at Γ, without the longitudinal shift, run from 90 to 3644 cm⁻¹, and number 189. The lowest one's kinetic energy is 73% O, 15% Be and 12% B, and the highest one's 94% H. With the field that a long polar wave brings, the highest frequency in any direction is 3645 cm⁻¹."]}, "run_times": {"this_calculation": ["Our DFT code, HSE06+D3 DFPT Γ-point phonons with their ground state (64 atoms, 8 k-points): 7.7 min on 32 vCPUs (AMD EPYC).", "Our DFT code, r²SCAN DFPT Γ-point phonons with their ground state, 2 runs (64 atoms): 53 s (8 k-points) and 88 s (20 k-points) on 16 vCPUs (AMD EPYC).", "Our DFT code, HSE06 single point (64 atoms, 6 k-points): 17 s on 16 vCPUs (AMD EPYC).", "Our DFT code, HSE06 DFPT permittivity and Born charges with their ground state (64 atoms, 6 k-points): 6.9 min on 16 vCPUs (AMD EPYC).", "Together these used 6.7 vCPU-hours."]}}